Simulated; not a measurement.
{"formula": "Cs3GaO3", "space_group": "C2/m", "property": "spin–orbit splittings at the band edges", "method": {"name": "r²SCAN with spin–orbit coupling", "program": "dft", "known_error": "In our tests on 11 semiconductors with no atom heavier than tellurium, r²SCAN's split-off energies were typically 5% under the measured ones (in Carrier and Wei, arXiv:cond-mat/0403409), while its gaps are usually too narrow, and its spin splittings have had only one test against measurement (Sakano et al., arXiv:1205.3005)."}, "notes": ["The bands, and so the gap, were made self-consistent with spin–orbit coupling, with no atom moved.", "The crystal has an inversion, which with time reversal keeps every level twofold, so no band's spins are split.", "The remaining notes are on the crystal's structure and ground state.", "The gap in r²SCAN is typically 20 to 30% too narrow, by our tests."], "structure": {"cell": {"a": 7.685, "b": 12.134, "c": 7.286, "beta": 105.73}, "sites": [["Cs", "4g", 0, 0.2035, 0], ["Cs", "4h", 0, 0.2591, 0.5], ["Cs", "4i", 0.3722, 0, 0.1629], ["Ga", "4i", 0.1553, 0, 0.6519], ["O", "4i", 0.1017, 0, 0.3767], ["O", "8j", 0.2294, 0.3748, 0.2315]], "relaxed_in": "r²SCAN", "starting_structure": "a calculated one from the Materials Project"}, "values": {"r²SCAN_gap_without_the_coupling_eV": 3.45, "r²SCAN_gap_with_the_coupling_eV": 3.45, "valence_top_at": "Γ", "conduction_bottom_at": "Γ", "valence_spin_splitting_meV": 0, "valence_spin_splitting_coefficient_α_eV_Å": 0, "conduction_spin_splitting_meV": 0, "conduction_spin_splitting_coefficient_α_eV_Å": 0}, "ground_state": {"method": "r²SCAN", "program": "dft", "energy_above_hull_meV_per_atom": 0, "magnetic_order": "none"}, "notes_on_the_results": {"notes": ["Without the coupling, neither edge is a threefold level that lies clear of the other bands, so no split-off energy is given."]}, "run_times": {"this_property": ["r²SCAN+SOC single point with band energies (14 atoms, 30 k-points, with a search for the band edges over many further k-points): 27 s on 16 vCPUs (Intel Xeon)."]}}